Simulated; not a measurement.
{"material": "amorphous GaNdO₃ on Si", "family": "amorphous insulators on silicon, germanium and other cubic channels", "design": {"channel": "Si", "host": "Nd", "guest": "Ga", "share": 0.5, "nitrogen": 0}, "what": "one periodic stack of amorphous GaNdO₃ and Si(001), with two interfaces", "formula": "Ga23Nd23O85Si88", "method": "A stack is periodic, with two abrupt interfaces on Si(001), and has no native oxide, interlayer, hydrogen or fixed charge. The insulator has just enough extra anions to take the electrons of the faces' cut bonds. The insulator was melted and quenched between the faces by the learned potential PET-MAD, with every mass set to 25 u, under restraints that keep the channel whole, its back bonds free of anions, the anions apart and the film unpolarised. Then r²SCAN relaxed it for up to about eight steps at one k-point, with the channel's inner planes held, and lined up the two sides by the potentials at their atoms. The insulator's edges are medians over 6 cells of the glass alone, which PET-MAD quenched and r²SCAN relaxed. They are from PBE0 with 1/ε∞ of exact exchange, in one snapshot of PET-MAD's zero-point and 300 K vibrations. The channel's edges are HSE06's at r²SCAN's lattice, with the valence edge raised as spin–orbit coupling raises r²SCAN's. The code is our DFT code, but for the channel's lattice and spin–orbit shift and the glass's ε∞, which are VASP's.", "check_against_measurements": {"summary": "This method failed its check, against internal photoemission from one group on 12 channels and photoemission from seven groups on silicon. Between channels, a change in the insulator's conduction edge over the channel's valence edge was 0.68 eV off (root mean square), where 0.5 was allowed and predicting no change gives 0.70. A change of insulator was 0.69 eV off for electrons, against 0.64, and 0.87 for holes, against 0.92. Without silica, both were about twice as far off as predicting no change. Against internal photoemission, the conduction edges of insulators other than silica lay 0.5 eV too low on silicon, on average, and 0.5 eV too high on germanium. Barriers for holes were 0.7 eV too high on average, and Al₂O₃'s and HfO₂'s on silicon 0.9 to 2.3 eV too high. Nine of the alloy channels weren't compared, SiGe among them. The channel's gap, which the barrier for electrons subtracts, is unchecked, as are the density, the permittivity and the bonds.", "properties": {}}, "known_limit": "Where our DFT code holds a lanthanide's 4f shell in the core, it uses pslibrary's PAW files with an added f projector. That projector was set by agreement with VASP, so a repeat in VASP isn't wholly independent.", "caveats": ["The potential feels no long-range field, and it sets where the ions near the interface end up, and so the interface's dipole. Melting eight pairs again in r²SCAN moved their mean barriers by up to 0.7 eV, and the standard errors leave that out.", "A stack has a gap if r²SCAN gives it over 0.3 eV at its one k-point. The others are averaged in, and the mean is unsound if they are the majority.", "The learned potential treated Nd as La. DFT has Nd with its 4f shell in the core, so the edges leave out any 4f levels.", "By our own rule, a cell is partly crystallised if its cations' strongest Bragg peak is over half a perfect crystal's. Glassy ones have 0.15 to 0.4 of it, and some lie between.", "The hybrid's gaps of these glasses can miss those of real films by about 2 eV either way. Silica's is 9.9 eV against a measured 8.9 (Afanas'ev and Stesmans, 2000)."], "this_stack": {"electron_barrier_ev": 0.668, "hole_barrier_ev": 3.376, "r2scan_gap_at_one_k_point_ev": 1.147}, "mean_of_all_stacks": {"electron_barrier_ev": 1.195, "hole_barrier_ev": 2.85, "percent_with_a_gap": 80.0}, "partly_crystallised": false, "strongest_bragg_peak_of_the_cations": 0.261, "mean_atom_of_the_channel_faces": {"bonds_to_insulator_anions": 2.062, "bonds_to_insulator_cations": 0.0, "bonds_along_the_face": 0.0, "share_with_under_four_bonds": 0.0}, "largest_force_left_ev_angstrom": 0.209, "quench_ps": 14.1, "structure_from_learned_potential": {"lattice_angstrom": [[10.88, 0.0, 0.0], [0.0, 10.88, 0.0], [0.0, 0.0, 31.958]], "sites_fractional": [["Si", 0.0337, 0.0229, 0.4256], ["Si", 0.2569, 0.2335, 0.4283], ["Si", 0.9838, 0.474, 0.4225], ["Si", 0.279, 0.7708, 0.4278], ["Si", 0.4839, 0.9766, 0.4259], ["Si", 0.7707, 0.2776, 0.4278], ["Si", 0.477, 0.4671, 0.4276], ["Si", 0.7387, 0.7346, 0.4256], ["Si", 0.1274, 0.3602, 0.3844], ["Si", 0.3819, 0.1208, 0.383], ["Si", 0.129, 0.8706, 0.3838], ["Si", 0.3816, 0.6239, 0.3862], ["Si", 0.626, 0.3741, 0.384], ["Si", 0.8765, 0.1253, 0.387], ["Si", 0.6213, 0.8658, 0.3832], ["Si", 0.8783, 0.6247, 0.3825], ["Si", 0.9975, 0.2465, 0.3408], ["Si", 0.2512, 0.9997, 0.3408], ["Si", 0.002, 0.75, 0.3405], ["Si", 0.2484, 0.4995, 0.3431], ["Si", 0.5026, 0.2491, 0.3407], ["Si", 0.7489, 0.9992, 0.343], ["Si", 0.4981, 0.7463, 0.3401], ["Si", 0.7494, 0.5009, 0.3409], ["Si", 0.125, 0.125, 0.2979], ["Si", 0.375, 0.375, 0.2979], ["Si", 0.125, 0.625, 0.2979], ["Si", 0.375, 0.875, 0.2979], ["Si", 0.625, 0.125, 0.2979], ["Si", 0.875, 0.375, 0.2979], ["Si", 0.625, 0.625, 0.2979], ["Si", 0.875, 0.875, 0.2979], ["Si", 0.0, 0.0, 0.2553], ["Si", 0.25, 0.25, 0.2553], ["Si", 0.0, 0.5, 0.2553], ["Si", 0.25, 0.75, 0.2553], ["Si", 0.5, 0.0, 0.2553], ["Si", 0.75, 0.25, 0.2553], ["Si", 0.5, 0.5, 0.2553], ["Si", 0.75, 0.75, 0.2553], ["Si", 0.125, 0.375, 0.2128], ["Si", 0.375, 0.125, 0.2128], ["Si", 0.125, 0.875, 0.2128], ["Si", 0.375, 0.625, 0.2128], ["Si", 0.625, 0.375, 0.2128], ["Si", 0.875, 0.125, 0.2128], ["Si", 0.625, 0.875, 0.2128], ["Si", 0.875, 0.625, 0.2128], ["Si", 0.0, 0.25, 0.1702], ["Si", 0.25, 0.0, 0.1702], ["Si", 0.0, 0.75, 0.1702], ["Si", 0.25, 0.5, 0.1702], ["Si", 0.5, 0.25, 0.1702], ["Si", 0.75, 0.0, 0.1702], ["Si", 0.5, 0.75, 0.1702], ["Si", 0.75, 0.5, 0.1702], ["Si", 0.125, 0.125, 0.1277], ["Si", 0.375, 0.375, 0.1277], ["Si", 0.125, 0.625, 0.1277], ["Si", 0.375, 0.875, 0.1277], ["Si", 0.625, 0.125, 0.1277], ["Si", 0.875, 0.375, 0.1277], ["Si", 0.625, 0.625, 0.1277], ["Si", 0.875, 0.875, 0.1277], ["Si", 0.0046, 0.9945, 0.0848], ["Si", 0.2548, 0.2464, 0.0843], ["Si", 0.0045, 0.4996, 0.0864], ["Si", 0.2561, 0.7437, 0.0859], ["Si", 0.5049, 0.9967, 0.084], ["Si", 0.7521, 0.2458, 0.0858], ["Si", 0.5039, 0.4951, 0.0842], ["Si", 0.7559, 0.7477, 0.0836], ["Si", 0.1305, 0.3764, 0.0443], ["Si", 0.3779, 0.1204, 0.0407], ["Si", 0.1334, 0.8677, 0.0437], ["Si", 0.382, 0.6207, 0.0417], ["Si", 0.6283, 0.3672, 0.0419], ["Si", 0.8802, 0.1218, 0.0437], ["Si", 0.6342, 0.8722, 0.0401], ["Si", 0.8923, 0.6285, 0.042], ["Si", 0.9857, 0.2703, 0.0043], ["Si", 0.2716, 0.9724, 0.0001], ["Si", 0.0442, 0.7261, 0.9961], ["Si", 0.2416, 0.509, 0.0001], ["Si", 0.5262, 0.2173, 0.9981], ["Si", 0.7458, 0.0166, 0.9982], ["Si", 0.4847, 0.7683, 0.9999], ["Si", 0.7831, 0.478, 0.0072], ["O", 0.615, 0.6485, 0.6993], ["Ga", 0.8541, 0.4524, 0.7661], ["Nd", 0.1288, 0.9584, 0.6905], ["O", 0.1601, 0.373, 0.8041], ["O", 0.4876, 0.2412, 0.949], ["O", 0.7505, 0.4674, 0.8108], ["O", 0.0987, 0.3936, 0.5442], ["Nd", 0.8767, 0.2298, 0.7045], ["O", 0.151, 0.1116, 0.4356], ["O", 0.7322, 0.5445, 0.9663], ["O", 0.3583, 0.3199, 0.563], ["O", 0.0381, 0.2217, 0.9597], ["O", 0.2917, 0.4356, 0.9593], ["O", 0.2627, 0.3234, 0.6349], ["O", 0.8499, 0.417, 0.587], ["O", 0.356, 0.3747, 0.4268], ["Nd", 0.0195, 0.0154, 0.9286], ["Nd", 0.1752, 0.7363, 0.8939], ["O", 0.2353, 0.1552, 0.7127], ["Ga", 0.4468, 0.653, 0.8156], ["O", 0.0921, 0.5356, 0.6134], ["Ga", 0.038, 0.0905, 0.6019], ["Nd", 0.716, 0.5098, 0.5086], ["O", 0.2771, 0.9063, 0.8545], ["O", 0.54, 0.468, 0.9135], ["O", 0.8838, 0.6842, 0.8423], ["O", 0.8689, 0.3885, 0.4412], ["Ga", 0.6451, 0.4785, 0.7004], ["O", 0.3917, 0.7796, 0.7811], ["Ga", 0.3279, 0.0592, 0.75], ["O", 0.7161, 0.2399, 0.4736], ["O", 0.2899, 0.5563, 0.5597], ["O", 0.0765, 0.8401, 0.5415], ["O", 0.073, 0.373, 0.7112], ["Ga", 0.146, 0.4614, 0.7566], ["Ga", 0.7288, 0.6202, 0.8336], ["O", 0.0, 0.9771, 0.4734], ["O", 0.0491, 0.5286, 0.4644], ["Nd", 0.4791, 0.5056, 0.593], ["O", 0.6627, 0.2292, 0.841], ["O", 0.6952, 0.9449, 0.7427], ["O", 0.6412, 0.442, 0.6426], ["Ga", 0.2673, 0.455, 0.8425], ["O", 0.2238, 0.5728, 0.7249], ["O", 0.5498, 0.0337, 0.4669], ["O", 0.73, 0.9406, 0.854], ["Ga", 0.1662, 0.269, 0.6785], ["O", 0.1446, 0.6156, 0.9821], ["O", 0.8024, 0.9958, 0.9518], ["Nd", 0.0301, 0.6053, 0.6826], ["O", 0.3014, 0.1463, 0.8024], ["O", 0.5287, 0.7264, 0.9545], ["O", 0.9134, 0.6287, 0.54], ["O", 0.6079, 0.7036, 0.8069], ["Ga", 0.9858, 0.4998, 0.5676], ["O", 0.6696, 0.6267, 0.4509], ["Ga", 0.7498, 0.5359, 0.6107], ["O", 0.8359, 0.6569, 0.6374], ["O", 0.2241, 0.7131, 0.4708], ["Nd", 0.5048, 0.2364, 0.5048], ["O", 0.191, 0.116, 0.577], ["Nd", 0.7644, 0.0162, 0.4959], ["Nd", 0.3778, 0.7145, 0.7001], ["Ga", 0.2456, 0.8433, 0.8027], ["O", 0.2119, 0.0047, 0.9558], ["O", 0.48, 0.0619, 0.8628], ["O", 0.0389, 0.1778, 0.6531], ["Nd", 0.2263, 0.7516, 0.5926], ["O", 0.617, 0.0986, 0.5479], ["O", 0.2827, 0.2331, 0.4806], ["Ga", 0.3319, 0.1886, 0.5999], ["O", 0.891, 0.2921, 0.7812], ["O", 0.8105, 0.8248, 0.4581], ["O", 0.633, 0.1141, 0.9863], ["O", 0.6505, 0.6107, 0.5705], ["Ga", 0.8137, 0.3027, 0.8386], ["O", 0.6125, 0.3653, 0.551], ["Ga", 0.7169, 0.4828, 0.915], ["Nd", 0.4992, 0.2898, 0.796], ["Nd", 0.5412, 0.9072, 0.5796], ["O", 0.8818, 0.373, 0.9909], ["O", 0.1569, 0.5257, 0.8787], ["O", 0.1621, 0.1406, 0.8752], ["Nd", 0.2065, 0.001, 0.5126], ["O", 0.019, 0.8924, 0.8707], ["O", 0.0243, 0.7933, 0.9516], ["Ga", 0.7336, 0.7497, 0.676], ["O", 0.938, 0.1965, 0.8581], ["Ga", 0.3109, 0.0759, 0.8577], ["O", 0.3984, 0.6734, 0.8715], ["O", 0.1759, 0.7544, 0.6687], ["Ga", 0.9981, 0.6961, 0.7992], ["O", 0.7242, 0.1661, 0.6638], ["O", 0.3353, 0.3297, 0.8746], ["O", 0.3433, 0.8948, 0.5534], ["Ga", 0.8583, 0.9139, 0.7411], ["O", 0.9282, 0.8516, 0.7894], ["O", 0.4555, 0.0961, 0.6208], ["Nd", 0.6488, 0.101, 0.9], ["O", 0.1855, 0.9577, 0.7668], ["O", 0.8946, 0.0865, 0.5719], ["Ga", 0.5218, 0.6393, 0.9078], ["Ga", 0.4068, 0.3692, 0.9241], ["O", 0.683, 0.633, 0.8879], ["O", 0.4963, 0.094, 0.7573], ["Ga", 0.2113, 0.4185, 0.5871], ["Nd", 0.5644, 0.0417, 0.6871], ["O", 0.3675, 0.8882, 0.4432], ["Nd", 0.2441, 0.4673, 0.4918], ["O", 0.3782, 0.8702, 0.9906], ["O", 0.8329, 0.389, 0.8911], ["O", 0.9901, 0.5602, 0.7648], ["Nd", 0.0755, 0.146, 0.8031], ["O", 0.6663, 0.8762, 0.6447], ["O", 0.816, 0.4583, 0.7105], ["O", 0.5702, 0.375, 0.7361], ["O", 0.3638, 0.9321, 0.706], ["O", 0.9579, 0.0493, 0.7326], ["Nd", 0.0043, 0.7416, 0.4825], ["Nd", 0.727, 0.2245, 0.5936], ["Nd", 0.0676, 0.3329, 0.8989], ["O", 0.4985, 0.467, 0.4792], ["O", 0.155, 0.7068, 0.8164], ["O", 0.7295, 0.8726, 0.5451], ["O", 0.8852, 0.7895, 0.7027], ["O", 0.3941, 0.4963, 0.8066], ["Nd", 0.5722, 0.9285, 0.8026], ["Ga", 0.8733, 0.8614, 0.8471], ["O", 0.049, 0.9312, 0.6234], ["Nd", 0.886, 0.8322, 0.587], ["O", 0.4102, 0.6974, 0.6261]]}, "structure_after_r2scan": {"lattice_angstrom": [[10.88, 0.0, 0.0], [0.0, 10.88, 0.0], [0.0, 0.0, 31.958]], "sites_fractional": [["Si", 0.025, 0.0213, 0.4246], ["Si", 0.2521, 0.2242, 0.4273], ["Si", 0.9878, 0.4764, 0.4246], ["Si", 0.2694, 0.7909, 0.427], ["Si", 0.4891, 0.9827, 0.4241], ["Si", 0.7702, 0.284, 0.4291], ["Si", 0.4612, 0.4703, 0.4288], ["Si", 0.7324, 0.7386, 0.4267], ["Si", 0.1244, 0.3594, 0.3849], ["Si", 0.3829, 0.1226, 0.3815], ["Si", 0.1245, 0.8777, 0.3808], ["Si", 0.3703, 0.6294, 0.3887], ["Si", 0.6205, 0.38, 0.3863], ["Si", 0.8716, 0.1304, 0.3871], ["Si", 0.6221, 0.8676, 0.3822], ["Si", 0.8787, 0.6272, 0.385], ["Si", 0.9967, 0.2468, 0.3405], ["Si", 0.2521, 0.0023, 0.3393], ["Si", 0.0001, 0.7488, 0.3402], ["Si", 0.2464, 0.4993, 0.3435], ["Si", 0.5042, 0.2524, 0.3406], ["Si", 0.7494, 0.0003, 0.3424], ["Si", 0.4951, 0.7449, 0.3409], ["Si", 0.7491, 0.5024, 0.3421], ["Si", 0.125, 0.125, 0.2979], ["Si", 0.375, 0.375, 0.2979], ["Si", 0.125, 0.625, 0.2979], ["Si", 0.375, 0.875, 0.2979], ["Si", 0.625, 0.125, 0.2979], ["Si", 0.875, 0.375, 0.2979], ["Si", 0.625, 0.625, 0.2979], ["Si", 0.875, 0.875, 0.2979], ["Si", 0.0, 0.0, 0.2553], ["Si", 0.25, 0.25, 0.2553], ["Si", 0.0, 0.5, 0.2553], ["Si", 0.25, 0.75, 0.2553], ["Si", 0.5, 0.0, 0.2553], ["Si", 0.75, 0.25, 0.2553], ["Si", 0.5, 0.5, 0.2553], ["Si", 0.75, 0.75, 0.2553], ["Si", 0.125, 0.375, 0.2128], ["Si", 0.375, 0.125, 0.2128], ["Si", 0.125, 0.875, 0.2128], ["Si", 0.375, 0.625, 0.2128], ["Si", 0.625, 0.375, 0.2128], ["Si", 0.875, 0.125, 0.2128], ["Si", 0.625, 0.875, 0.2128], ["Si", 0.875, 0.625, 0.2128], ["Si", 0.0, 0.25, 0.1702], ["Si", 0.25, 0.0, 0.1702], ["Si", 0.0, 0.75, 0.1702], ["Si", 0.25, 0.5, 0.1702], ["Si", 0.5, 0.25, 0.1702], ["Si", 0.75, 0.0, 0.1702], ["Si", 0.5, 0.75, 0.1702], ["Si", 0.75, 0.5, 0.1702], ["Si", 0.125, 0.125, 0.1277], ["Si", 0.375, 0.375, 0.1277], ["Si", 0.125, 0.625, 0.1277], ["Si", 0.375, 0.875, 0.1277], ["Si", 0.625, 0.125, 0.1277], ["Si", 0.875, 0.375, 0.1277], ["Si", 0.625, 0.625, 0.1277], ["Si", 0.875, 0.875, 0.1277], ["Si", 0.9996, 0.9984, 0.0843], ["Si", 0.251, 0.2497, 0.0842], ["Si", 0.0019, 0.5019, 0.086], ["Si", 0.2539, 0.745, 0.0851], ["Si", 0.5027, 0.9998, 0.0833], ["Si", 0.7469, 0.2494, 0.0849], ["Si", 0.5001, 0.4982, 0.0831], ["Si", 0.7519, 0.7522, 0.0831], ["Si", 0.1232, 0.3751, 0.043], ["Si", 0.373, 0.1248, 0.0403], ["Si", 0.1293, 0.8719, 0.0438], ["Si", 0.3762, 0.6213, 0.0389], ["Si", 0.6232, 0.3712, 0.0396], ["Si", 0.872, 0.1247, 0.0421], ["Si", 0.6295, 0.8763, 0.0378], ["Si", 0.8889, 0.634, 0.0421], ["Si", 0.9736, 0.2747, 0.0022], ["Si", 0.2635, 0.9796, 0.0], ["Si", 0.0402, 0.7322, 0.9962], ["Si", 0.2289, 0.5089, 0.9982], ["Si", 0.5156, 0.2225, 0.9957], ["Si", 0.7362, 0.0248, 0.995], ["Si", 0.4758, 0.7756, 0.9979], ["Si", 0.7777, 0.4876, 0.0065], ["O", 0.5754, 0.6625, 0.7015], ["Ga", 0.8345, 0.4581, 0.7603], ["Nd", 0.098, 0.99, 0.683], ["O", 0.1376, 0.3914, 0.7954], ["O", 0.47, 0.2452, 0.9464], ["O", 0.7389, 0.4734, 0.8081], ["O", 0.0687, 0.3909, 0.5506], ["Nd", 0.8615, 0.2558, 0.6925], ["O", 0.1457, 0.1056, 0.4354], ["O", 0.7259, 0.5633, 0.9671], ["O", 0.3524, 0.3147, 0.5543], ["O", 0.0143, 0.2234, 0.9562], ["O", 0.264, 0.4326, 0.9559], ["O", 0.2495, 0.3434, 0.6293], ["O", 0.8232, 0.4277, 0.5972], ["O", 0.3441, 0.3719, 0.4297], ["Nd", 0.0095, 0.0172, 0.9294], ["Nd", 0.138, 0.7414, 0.8881], ["O", 0.1962, 0.1812, 0.712], ["Ga", 0.4107, 0.6703, 0.8136], ["O", 0.054, 0.5683, 0.6111], ["Ga", 0.0105, 0.1143, 0.5935], ["Nd", 0.6834, 0.5316, 0.5095], ["O", 0.2291, 0.9216, 0.8524], ["O", 0.5081, 0.4843, 0.9196], ["O", 0.8437, 0.7029, 0.835], ["O", 0.871, 0.3926, 0.4431], ["Ga", 0.6042, 0.4906, 0.7021], ["O", 0.3592, 0.8037, 0.7808], ["Ga", 0.294, 0.0746, 0.7459], ["O", 0.7148, 0.24, 0.4741], ["O", 0.2633, 0.5546, 0.5582], ["O", 0.0551, 0.8307, 0.5437], ["O", 0.0584, 0.4154, 0.7], ["Ga", 0.1201, 0.4909, 0.7507], ["Ga", 0.6945, 0.6278, 0.8293], ["O", 0.9903, 0.9732, 0.4723], ["O", 0.0624, 0.5315, 0.4653], ["Nd", 0.4515, 0.4942, 0.5907], ["O", 0.6232, 0.2497, 0.8434], ["O", 0.6635, 0.9627, 0.7402], ["O", 0.5961, 0.4569, 0.6439], ["Ga", 0.2368, 0.4607, 0.8391], ["O", 0.1893, 0.6171, 0.7232], ["O", 0.5562, 0.0402, 0.465], ["O", 0.6945, 0.9599, 0.8498], ["Ga", 0.1492, 0.2951, 0.6737], ["O", 0.1343, 0.6186, 0.9816], ["O", 0.794, 0.0067, 0.9483], ["Nd", 0.9987, 0.6378, 0.6806], ["O", 0.2675, 0.1625, 0.7993], ["O", 0.5188, 0.7427, 0.9509], ["O", 0.8806, 0.6208, 0.5358], ["O", 0.5734, 0.7159, 0.8045], ["Ga", 0.948, 0.4992, 0.5676], ["O", 0.6508, 0.6326, 0.4486], ["Ga", 0.7109, 0.5472, 0.6137], ["O", 0.7959, 0.6753, 0.6373], ["O", 0.1988, 0.7757, 0.4719], ["Nd", 0.5043, 0.2387, 0.5003], ["O", 0.1709, 0.1132, 0.5723], ["Nd", 0.7613, 0.0241, 0.4983], ["Nd", 0.3446, 0.7394, 0.6966], ["Ga", 0.206, 0.8631, 0.7992], ["O", 0.1999, 0.0179, 0.9567], ["O", 0.4427, 0.0682, 0.8573], ["O", 0.0265, 0.2049, 0.6455], ["Nd", 0.2158, 0.7501, 0.5903], ["O", 0.5975, 0.106, 0.5467], ["O", 0.2835, 0.2143, 0.4799], ["Ga", 0.3098, 0.1956, 0.5924], ["O", 0.8908, 0.3016, 0.7623], ["O", 0.7974, 0.8236, 0.4629], ["O", 0.6199, 0.1183, 0.9814], ["O", 0.6157, 0.6175, 0.5711], ["Ga", 0.7688, 0.3312, 0.8427], ["O", 0.6009, 0.3722, 0.549], ["Ga", 0.683, 0.4996, 0.9182], ["Nd", 0.4576, 0.2972, 0.7971], ["Nd", 0.5275, 0.9309, 0.5803], ["O", 0.877, 0.3848, 0.9885], ["O", 0.1242, 0.527, 0.8752], ["O", 0.1231, 0.1595, 0.8717], ["Nd", 0.1969, 0.984, 0.5087], ["O", 0.9785, 0.8938, 0.8726], ["O", 0.0215, 0.8002, 0.9512], ["Ga", 0.6921, 0.7648, 0.6774], ["O", 0.9113, 0.2451, 0.8459], ["Ga", 0.2712, 0.0894, 0.8543], ["O", 0.3627, 0.6878, 0.8703], ["O", 0.1396, 0.7862, 0.661], ["Ga", 0.9601, 0.7186, 0.7931], ["O", 0.6966, 0.1812, 0.6596], ["O", 0.3279, 0.3411, 0.868], ["O", 0.3337, 0.8916, 0.5548], ["Ga", 0.8284, 0.9381, 0.7372], ["O", 0.899, 0.8805, 0.7867], ["O", 0.4298, 0.1087, 0.6191], ["Nd", 0.6069, 0.1044, 0.8976], ["O", 0.1514, 0.9754, 0.761], ["O", 0.8759, 0.1341, 0.5601], ["Ga", 0.4876, 0.6513, 0.9061], ["Ga", 0.3827, 0.3719, 0.9214], ["O", 0.6468, 0.6335, 0.8834], ["O", 0.4616, 0.1066, 0.7554], ["Ga", 0.1705, 0.4501, 0.5924], ["Nd", 0.5366, 0.0641, 0.6858], ["O", 0.3708, 0.8983, 0.4415], ["Nd", 0.234, 0.4233, 0.4981], ["O", 0.3705, 0.8792, 0.9891], ["O", 0.7961, 0.3983, 0.8956], ["O", 0.9588, 0.5811, 0.7584], ["Nd", 0.0467, 0.1804, 0.7941], ["O", 0.6059, 0.8876, 0.6496], ["O", 0.7775, 0.4707, 0.7067], ["O", 0.5311, 0.3872, 0.7383], ["O", 0.3294, 0.958, 0.6998], ["O", 0.9275, 0.0675, 0.7223], ["Nd", 0.9903, 0.738, 0.4825], ["Nd", 0.7086, 0.235, 0.5895], ["Nd", 0.0241, 0.3435, 0.8978], ["O", 0.4799, 0.4718, 0.4808], ["O", 0.1161, 0.7243, 0.8125], ["O", 0.722, 0.8891, 0.5512], ["O", 0.8475, 0.802, 0.7023], ["O", 0.3633, 0.5123, 0.8043], ["Nd", 0.5409, 0.9409, 0.7986], ["Ga", 0.8387, 0.8792, 0.8444], ["O", 0.987, 0.9666, 0.6213], ["Nd", 0.8772, 0.8198, 0.5861], ["O", 0.37, 0.6669, 0.6301]]}, "definitions": "The barrier for holes is the channel's valence edge less the insulator's, and that for electrons is the insulator's conduction edge less the channel's. By our own rule, the glass's valence edge passes over one filled level for every 20 anions, which in oxides usually puts it 0.2 to 0.7 eV under the highest, and with nitrogen can put it further. Its conduction edge passes over up to as many empty levels that are spread over fewer than ten atoms.", "run_times": ["r²SCAN and HSE06 on the channel's crystal in our DFT code (8 atoms): 26 s on 16 vCPUs (Intel Xeon).", "melt, quench and vibrations of the glass with PET-MAD, 6 runs (105 atoms): 993 to 2,172 s each on 4 vCPUs (AMD EPYC, Intel Xeon).", "r²SCAN relaxation of the glass in our DFT code, 6 runs (105 atoms): 308 to 794 s each on 16 vCPUs (AMD EPYC, Intel Xeon).", "levels of the glass in our DFT code, once with HSE06 and twice with dielectric-dependent PBE0, 6 runs (105 atoms): 303 to 572 s each on 16 vCPUs (AMD EPYC, Intel Xeon).", "melt and quench of the insulator on the channel with PET-MAD, 10 runs (219 atoms): 493 to 1,803 s each on 16 vCPUs (AMD EPYC, Intel Xeon).", "r²SCAN relaxation of the stack in our DFT code, 10 runs (219 atoms): 179 to 443 s each on 16 vCPUs (Intel Xeon)."]}